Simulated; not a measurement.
{"formula": "Ge2SeS", "space_group": "R3m", "property": "band gap", "method": {"name": "HSE06, without phonons or spin–orbit coupling, but for the values that name the coupling", "program": "dft"}, "notes": ["HSE06's band edges were sought on its k-mesh, at points where the ground state's bands lie at or near their edges, and where its own levels pointed to a narrower gap. So a place that symmetry doesn't fix is usually taken from those bands, and is only rough.", "Coordinates of k are in the reciprocal axes of the conventional cell."], "caution": "The crystal's structure or ground state is in some doubt; see the notes after the results.", "values": {"band_gap_eV": 0.69, "gap_type": "indirect", "valence_top_at": "near k = (0.03, 0.03, 0)", "conduction_bottom_at": "near k = (0.41, 0, 0.83)", "least_direct_gap_eV": 1.66, "least_direct_gap_at": "Γ", "band_gap_with_spin_orbit_eV": 0.65}, "measured": ["Measured on Ge2SeS (alloy, Pnma): band gap 1.38 eV (polarised absorption and photoreflectance).", "Measured on Ge2SeS (alloy, Pnma): band gap 1.28 eV (optical absorption).", "Measured on Ge2SeS (alloy, Pnma): smallest direct gap 1.38 eV (polarised absorption and photoreflectance)."], "structure": {"cell": {"a": 3.591, "c": 26.787}, "sites": [["Ge", "3a", 0, 0, 0], ["Ge", "3a", 0, 0, 0.164], ["Se", "3a", 0, 0, 0.5513], ["S", "3a", 0, 0, 0.3819]], "relaxed_in": "r²SCAN+rVV10", "starting_structure": "a calculated one from the Alexandria database"}, "ground_state": {"method": "r²SCAN+rVV10", "program": "dft", "energy_above_hull_meV_per_atom": 96, "band_gap_eV": 0.38, "magnetic_order": "none"}, "notes_on_the_results": {"notes": ["The gap with spin–orbit coupling is HSE06's, less the 0.04 eV that the coupling takes from the gap in r²SCAN on this structure.", "The remaining notes are on the crystal's structure and ground state.", "Another structure of this formula, one from the Materials Project in space group Pmc2_1, lies 65 meV per atom below the crystal."], "on_the_method": {"known_error": "In our tests on 27 semiconductors to which it gave under 1 eV, HSE06 missed the measured gap by 0.2 eV on average."}}, "run_times": {"this_property": ["HSE06 single point with band energies (4 atoms, 169 k-points, bands at 4 k-points): 23 s on 16 vCPUs (AMD EPYC).", "r²SCAN single point, 2 runs (4 atoms): 6 s (100 k-points) and 9 s (432 k-points) on 4 vCPUs (AMD EPYC).", "r²SCAN single point with band energies, 2 runs (4 atoms, 338 k-points): 9 s (bands at 26 k-points) and 13 s (bands at 145 k-points) on 4 vCPUs (AMD EPYC).", "r²SCAN+SOC single point with band energies (4 atoms, 169 k-points, with a search for the band edges over many further k-points): 9 s on 16 vCPUs (AMD EPYC).", "Together these used 11 vCPU-minutes.", "Of these, the runs added for a study of the band edges with spin–orbit coupling (methods run: r²SCAN, r²SCAN+SOC) used 4.9 vCPU-minutes.", "A calculation may also rest on runs that weren't added for it."]}}